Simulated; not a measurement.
{"formula": "Sc4PdGa2Al", "space_group": "R-3m", "property": "orbital make-up of the electronic states", "method": {"name": "r²SCAN, with Löwdin's projections of the states", "program": "our DFT code", "known_error": "In our tests on 61 crystals, our DFT code and VASP agreed within 0.05 eV on a centre and 1 point on a share nine times in ten, but another choice of orbitals often changes a share by 10 to 60% of itself, and typically moves a centre by 0.1 eV, or by 0.3 for an early metal's d and 0.7 for a metal's p."}, "notes": ["Our DFT code projects the states on free atoms' orbitals, made orthogonal by Löwdin's method, and our own script averages over energy, so counts and shares are approximate.", "A shell's centre is the mean energy of the middle 80% of its filled states, over all its element's atoms, and its marks are the means around their 10% and 90% points. Its count includes its share of the bonds, so a formally empty shell has one too.", "Energies are from the Fermi level, and states are counted down to −12 eV, or −17 for Sc 3d, Ga 4s, Ga 4p and Al 3p. A shell may have gaps between its marks, so its centre is a mean and needn't be a level. Weight in a distant band can pull a mark far out, and the centre too.", "Densities of states are of both spins, and are converged to about 5%, except beside narrow peaks and in dips. Those at the Fermi level are averaged over about 0.1 eV, so beside a steep edge they take in its tail.", "The rest of the states lies in shells that aren't named, such as most elements' outer s, or in no orbital, as between the atoms. Most metals' empty p shells aren't projected on, so their neighbours' counts and shares take in part of that weight.", "The d shell of Sc is wide enough to take in part of the neighbours' states, so its weight in the filled states and at the Fermi level can be too high."], "values": {"filled_shells": {"Sc 3d": {"electrons_per_atom": 1.9, "centre_eV": -2.1, "lower_mark_eV": -5.2, "upper_mark_eV": -0.3}, "Pd 4d": {"electrons_per_atom": 9.2, "centre_eV": -3.64, "lower_mark_eV": -4.1, "upper_mark_eV": -2.5}, "Ga 4s": {"electrons_per_atom": 1.2, "centre_eV": -6.8, "lower_mark_eV": -8.1, "upper_mark_eV": -3.1}, "Ga 4p": {"electrons_per_atom": 2.6, "centre_eV": -2.62, "lower_mark_eV": -5.1, "upper_mark_eV": -0.8}, "Al 3p": {"electrons_per_atom": 2.3, "centre_eV": -2.8, "lower_mark_eV": -6.6, "upper_mark_eV": -0.9}}, "states_at_the_fermi_level_per_eV_per_atom": 0.51, "mean_states_per_eV_per_atom_in_ranges_from_the_fermi_level": {"−1.5 to 0 eV": 0.48, "−0.3 to 0 eV": 0.44, "0 to 0.3 eV": 0.69, "0 to 1.5 eV": 1.11}, "shares_at_the_fermi_level_percent": {"Sc 3d": 66, "Ga 4p": 9, "Pd 4d": 8, "Al 3p": 7, "Ga 4s": 1, "the rest": 9}, "states_at_the_fermi_level_per_eV_per_atom_of_its_element": {"Sc 3d": 0.68, "Pd 4d": 0.31, "Ga 4s": 0.031, "Ga 4p": 0.19, "Al 3p": 0.29}}, "structure": {"cell": {"a": 4.727, "c": 23.198}, "sites": [["Sc", "6c", 0, 0, 0.1219], ["Sc", "6c", 0, 0, 0.3725], ["Pd", "3a", 0, 0, 0], ["Ga", "6c", 0, 0, 0.2491], ["Al", "3b", 0, 0, 0.5]], "relaxed_in": "r²SCAN", "starting_structure": "a calculated one from the Alexandria database"}, "ground_state": {"method": "r²SCAN", "program": "our DFT code", "energy_above_hull_meV_per_atom": 80, "magnetic_order": "none"}, "notes_on_the_results": {"notes": ["Within 1.5 eV of the Fermi level the density of states, per eV and atom and averaged over about 0.1 eV, is highest (1.48) at the upper end of that range. Within 1.5 eV of the Fermi level it is lowest (0.42) at −0.25 eV."]}, "run_times": {"this_property": ["Our DFT code, r²SCAN single point with density of states (8 atoms, 9×9×9 k-mesh, 16×16×16 k-mesh for the density of states): 14 s on 16 vCPUs (AMD EPYC)."]}}